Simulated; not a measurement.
{"formula": "BiI3", "space_group": "P-31m", "property": "Seebeck coefficient against doping and temperature", "of": {"carriers": "electrons"}, "method": {"name": "Boltzmann equation at a constant relaxation time, on HSE06's bands with spin–orbit coupling, as our own script fitted them to its levels and r²SCAN's", "program": "The DFT code and BoltzTraP2 26.3.1", "known_error": "In our only tests with gaps over 1 eV in r²SCAN, on three oxides and TiCoSb, whose gaps reach 2.2 eV, it fell short of all 14 measured coefficients, typically by a third."}, "notes": ["BoltzTraP2 interpolated the bands from 63 k-points that symmetry leaves distinct, and misses further points near the edges by about 1 meV.", "Each mass is that of one parabolic band with as many electrons and the same conductivity or Seebeck coefficient.", "The values without an axis are for grains of all orientations side by side.", "While one sign of carrier conducts, the coefficient depends on how the relaxation time changes with energy, and not on its length. The second set of values has scattering in proportion to the density of states, which in doped crystals missed measurements by more, nearly always falling short, and sometimes had the wrong sign.", "The highest power factor is sought among the dopings of 10¹⁷ to 10²¹ per cm³ that give the coefficient the carriers' own sign, and leave the Fermi level within 0.5 eV of the gap.", "Doping only moves the Fermi level in the static crystal's bands, which is crude at 10²¹ per cm³. Phonon drag and polarons are left out, and whether the crystal can be so doped or so heated isn't calculated.", "The remaining notes are on the crystal's structure and ground state.", "Without spin–orbit coupling, the gap in r²SCAN+rVV10 of a compound of Pb, Bi or Po can be far wider than the real one, as it is in PbTe and Bi₂Te₃.", "With spin–orbit coupling a gap in r²SCAN+rVV10 is usually too narrow, so it needn't be nearer the real one than the gap without."], "caution": "Some of these results are doubtful; see the notes after them.", "values": {"net_doping_per_cm3": [1e+18, 1e+19, 1e+20, 1e+21], "seebeck_coefficient_microvolt_per_K": {"300 K": [-362, -178, -57, -29], "600 K": [-462, -269, -112, -52], "900 K": [-531, -336, -165, -71]}, "seebeck_coefficient_with_scattering_by_density_of_states_microvolt_per_K": {"300 K": [-304, -126, -16, 32], "600 K": [-394, -201, -44, 39], "900 K": [-450, -255, -79, 32]}, "seebeck_coefficient_by_axis_microvolt_per_K": {"a": {"300 K": [-363, -178, -58, -31], "600 K": [-463, -270, -115, -51], "900 K": [-533, -338, -167, -69]}, "c": {"300 K": [-361, -176, -53, -21], "600 K": [-456, -263, -104, -57], "900 K": [-522, -327, -155, -84]}}, "conductivity_over_relaxation_time_1e18_per_ohm_m_s": {"300 K": [0.074, 0.71, 5.5, 23], "600 K": [0.063, 0.61, 5.0, 22], "900 K": [0.051, 0.5, 4.2, 21]}, "conductivity_over_relaxation_time_by_axis_1e18_per_ohm_m_s": {"a": {"300 K": [0.088, 0.85, 6.6, 30], "600 K": [0.075, 0.73, 6.0, 28], "900 K": [0.062, 0.61, 5.1, 26]}, "c": {"300 K": [0.047, 0.45, 3.3, 9.7], "600 K": [0.039, 0.37, 2.9, 10], "900 K": [0.03, 0.3, 2.4, 10]}}, "undoped_seebeck_coefficient_microvolt_per_K": {"900 K": -566}, "undoped_seebeck_coefficient_with_scattering_by_density_of_states_microvolt_per_K": {"900 K": -841}, "undoped_seebeck_coefficient_by_axis_microvolt_per_K": {"a": {"900 K": -616}, "c": {"900 K": -385}}, "undoped_conductivity_over_relaxation_time_1e18_per_ohm_m_s": {"900 K": 0.00048}, "undoped_conductivity_over_relaxation_time_by_axis_1e18_per_ohm_m_s": {"a": {"900 K": 0.00056}, "c": {"900 K": 0.00031}}, "undoped_carriers_of_each_sign_per_cm3": {"900 K": 7600000000000000.0}, "fermi_level_above_the_conduction_band_bottom_eV": {"300 K": [-0.04, 0.03, 0.18, 0.47], "600 K": [-0.15, -0.02, 0.16, 0.45], "900 K": [-0.29, -0.1, 0.11, 0.43]}, "conductivity_mass_in_electron_masses": {"300 K": [0.38, 0.39, 0.51, 1.2], "600 K": [0.45, 0.46, 0.57, 1.3], "900 K": [0.55, 0.56, 0.67, 1.4]}, "seebeck_mass_in_electron_masses": {"300 K": [0.36, 0.37, 0.42, 0.97], "600 K": [0.39, 0.4, 0.45, 0.88], "900 K": [0.45, 0.45, 0.5, 0.82]}, "highest_power_factor_over_relaxation_time_1e10_W_per_m_K2_s": {"300 K": 2.4, "600 K": 6.4, "900 K": 12}, "doping_at_that_power_factor_per_cm3": {"300 K": 2e+19, "600 K": 7e+19, "900 K": 2e+20}, "seebeck_coefficient_at_that_power_factor_microvolt_per_K": {"300 K": -138, "600 K": -135, "900 K": -119}, "gap_of_these_bands_eV": 1.53}, "structure": {"cell": {"a": 7.532, "c": 7.001}, "sites": [["Bi", "2c", "1/3", "2/3", 0], ["I", "6k", 0.3336, 0, 0.2572]], "relaxed_in": "r²SCAN+rVV10", "starting_structure": "a calculated one from the Materials Project"}, "ground_state": {"method": "r²SCAN+rVV10", "program": "dft", "energy_above_hull_meV_per_atom": 0, "magnetic_order": "none"}, "notes_on_the_results": {"notes": ["The bands are r²SCAN's, corrected by a fit to HSE06's own levels at 34 k-points. Near the edges the fit misses a point that is left out of it by about 6 meV, on average.", "The bands have a gap of 1.53 eV, against a gap of 1.27 eV in r²SCAN with spin–orbit coupling.", "Within 0.3 eV of their bottom, the conduction bands have minima at A (one valley). Valleys with a barrier of under 15 meV between them count as one.", "The undoped values hang on the gap, and the coefficient above all on the assumption that electrons and holes have the same relaxation time. At 900 K they hold only for a perfect crystal, since a real one's defects can outnumber so few carriers. At 900 K the coefficient can be tens of μV/K off, since the sums count no state over 18 kT from the Fermi level. At 300 and 600 K the gap is too wide for the sums to give them."]}, "run_times": {"this_property": ["r²SCAN single point, 2 runs (8 atoms): 8 s (36 k-points) and 12 s (150 k-points) on 4 vCPUs (AMD EPYC).", "r²SCAN single point with band energies, 3 runs (8 atoms, 36 k-points): from 8 s (bands at 3 k-points) to 15 s (bands at 38 k-points) on 4 vCPUs (AMD EPYC), summing to 34 s.", "r²SCAN+SOC single point with band energies, 3 runs (8 atoms, 36 k-points): from 17 s (bands at 10 k-points) to 30 s (bands at 47 k-points) on 16 vCPUs (Intel Xeon), summing to 73 s.", "r²SCAN+SOC single point with band energies, 2 runs (8 atoms, 36 k-points): 30 s (bands at 4 k-points) and 31 s (bands at 6 k-points) on 4 vCPUs (Intel Xeon).", "Gaussian-process model of a hybrid's correction to the bands, 3 runs: 1 to 2 s each on 4 vCPUs (AMD EPYC), summing to 5 s.", "HSE06+SOC single point with band energies, 2 runs (8 atoms, 12 k-points, light settings): 5.7 min (bands at 12 k-points) and 6.1 min (bands at 18 k-points) on 16 vCPUs (Intel Xeon).", "BoltzTraP2, band interpolation and Boltzmann transport (8 atoms, 10 bands, 63 irreducible k-points): 5 s on 4 vCPUs (AMD EPYC).", "BoltzTraP2, band interpolation and search for valleys (8 atoms, 10 bands, 63 irreducible k-points): 3 s on 4 vCPUs (AMD EPYC).", "Together these used 3.6 vCPU-hours."]}}